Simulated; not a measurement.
{"formula": "CrNiPdPt", "space_group": "I-4m2", "property": "altermagnetism and spin splitting", "method": {"name": "r²SCAN", "program": "dft", "known_error": "Its classing of a given order agreed with a second analysis for all 137 antiferromagnets in our tests, so it is as sure as the calculated order and structure."}, "notes": ["The values leave out spin–orbit coupling.", "The remaining notes are on the crystal's structure and ground state.", "r²SCAN puts the magnetic metals Cr, Fe and Co too low in energy beside many of their compounds, so one that has been made can seem unstable, most of all where that element is among its competing phases.", "r²SCAN can give a metal moments that are too large, or that the real one lacks, and can choose the wrong order."], "values": {"is_altermagnet": false, "largest_spin_moment_within_a_sphere_μB": 3.07}, "structure": {"cell": {"a": 3.849, "c": 7.368}, "sites": [["Cr", "2a", 0, 0, 0], ["Ni", "2b", 0, 0, 0.5], ["Pd", "2c", 0, 0.5, 0.25], ["Pt", "2d", 0, 0.5, 0.75]], "relaxed_in": "r²SCAN", "starting_structure": "a calculated one from the Alexandria database"}, "ground_state": {"method": "r²SCAN", "program": "dft", "energy_above_hull_meV_per_atom": 60, "magnetic_order": "antiferromagnetic"}, "notes_on_the_results": {"notes": ["In the calculated order, spins are opposed in half of the Cr–Ni pairs at 2.72 Å and in none at 3.68 Å. The real crystal's pattern can be another.", "It isn't an altermagnet, since a translation takes one spin's atoms to the other's, which makes the two spins' bands the same at every k-point. None of the orders that were searched is one."]}}